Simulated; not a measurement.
{"formula": "GaTeSe2", "space_group": "P1", "property": "relaxed structure and formation energy", "method": {"name": "r²SCAN+rVV10", "program": "dft"}, "notes": ["The values with spin–orbit coupling rest on a further run, with no atom moved. All the others leave it out.", "The hull is built from a list of measured and predicted phases of these elements, in the same method. Most of those were relaxed by a learned potential and then loosely by DFT, which in a few left the potential's cell as it was.", "A label such as Ga1 counts that element's sites, in the structure's order.", "The formation energy is relative to α-Ga, trigonal Te and trigonal Se.", "Our list of phases has no other structure of this formula, so none was compared.", "Without spin–orbit coupling, a narrow gap in r²SCAN+rVV10 of a compound of Sb, Te, Hg or Tl can be too wide as well as too narrow."], "values": {"formation_energy_eV_per_atom": -0.346, "energy_above_hull_meV_per_atom": 99, "cohesive_energy_eV_per_atom": 3.08, "band_gap_eV": 0.88, "gap_is_direct": false, "least_direct_gap_eV": 1.09, "density_g_per_cm3": 4.95, "volume_Å3_per_atom": 29.82, "magnetic_order": "none", "formation_energy_with_spin_orbit_eV_per_atom": -0.345, "band_gap_with_spin_orbit_eV": 0.88, "least_direct_gap_with_spin_orbit_eV": 1.11, "dimensions_of_bonding": 3, "is_polar": true, "nearest_neighbours_Å": {"Ga–Se": 2.32, "Te–Se": 2.57}, "neighbours": {"Ga1": "4 Se at 2.32 to 2.49 Å [GaSe₄ tetrahedron, angles 97 to 116°]", "Ga2": "3 Se (1 at 2.35 and 2 at 2.42 Å) and 1 Te at 2.77 Å [GaSe₃Te tetrahedron, angles 103 to 117°]", "Te1": "3 Se (1 at 2.76 and 2 at 2.93 Å) and 1 Te at 2.90 Å", "Te2": "1 Se at 2.57 Å, 1 Ga at 2.77 Å and 1 Te at 2.90 Å", "Se1 and Se2": "2 Ga at 2.42 to 2.44 Å (98 to 115° apart) and 1 Te at 2.76 to 2.93 Å", "Se3": "2 Ga at 2.32 and 2.35 Å (102° apart)", "Se4": "1 Ga at 2.49 Å and 2 Te at 2.57 and 2.93 Å"}, "shortest_distances_of_other_pairs_Å": {"Ga–Ga": 3.64}, "lowest_mixture_of_other_formulas": [{"formula": "Ga2TeSe4", "space_group": "I4/m", "share_of_atoms": 0.875, "formation_energy_eV_per_atom": -0.509, "structure_is_from": "OQMD"}, {"formula": "Te", "share_of_atoms": 0.125}], "energy_above_that_mixture_meV_per_atom": 99}, "structure": {"cell": {"a": 6.495, "b": 6.605, "c": 6.976, "alpha": 67.19, "beta": 74.58, "gamma": 60.29}, "sites": [["Ga", "1a", 0, 0, 0], ["Ga", "1a", 0.359, 0.3657, -0.006], ["Te", "1a", 0.1761, 0.3627, 0.5612], ["Te", "1a", 0.363, 0.6679, 0.5869], ["Se", "1a", -0.0013, 0.6012, 0.1752], ["Se", "1a", 0.3794, 0.0084, 0.9531], ["Se", "1a", 0.6854, 0.3007, 0.1341], ["Se", "1a", 0.9652, 0.032, 0.641]], "relaxed_in": "r²SCAN+rVV10", "before_relaxation": {"source": "a calculated one from the Alexandria database", "space_group": "P1", "cell": {"a": 6.717, "b": 6.782, "c": 7.274, "alpha": 66.83, "beta": 74.79, "gamma": 61.21}, "sites": [["Ga", "1a", 0, 0, 0], ["Ga", "1a", 0.3626, 0.3744, 0.0008], ["Te", "1a", 0.1909, 0.3619, 0.5716], ["Te", "1a", 0.3615, 0.6682, 0.6052], ["Se", "1a", 0.0204, 0.599, 0.1804], ["Se", "1a", 0.3643, 0.0371, 0.9432], ["Se", "1a", 0.6935, 0.289, 0.1341], ["Se", "1a", 0.9874, 0.0349, 0.6449]]}}, "notes_on_the_results": {"notes": ["DFT reaches this structure both by itself and after a learned potential has taken the relaxation's first steps. No distortion of lower symmetry was looked for, except any that an order of spins or orbitals brings, so the crystal may be unstable against one.", "Through its 4 Se, Ga1 shares an edge with 1 Te, and corners with 3 Ga (Ga–Se–Ga 98 to 115°) and 2 Te. Through its 3 Se, Ga2 shares corners with 3 Ga (Ga–Se–Ga 98 to 115°) and 2 Te. Through its 3 Se, Te1 shares an edge with 1 Ga, and corners with 3 Ga and 1 Te (Te–Se–Te 95°). Through its 1 Se, Te2 shares corners with 1 Ga and 1 Te (Te–Se–Te 95°).", "No moments survive from a start with parallel spins.", "The band gap is indirect, from a point near k = (0.41, 0.19, 0.23) to the zone-boundary point k = (0, 0.5, 0). The least direct gap lies at the zone-boundary point k = (0, 0.5, 0). Here k is in the reciprocal axes of the conventional cell."], "on_the_method": {"known_error": "On compounds with a large volume per atom in our tests, it missed measured formation enthalpies by 0.06 eV per atom and volumes by 1.7% on average. Its competing phases and elements may have used any of our builds. Put on one zero, their energies agreed within 0.13 meV per atom in nine of ten, but about one magnetic run in fifty ended in another state."}}, "run_times": {"relaxation_and_ground_state": ["The learned potential PET-MAD, first guess at the structure, which DFT may not use (8 atoms): 10 s on 4 vCPUs (AMD EPYC).", "r²SCAN+rVV10 single point, 2 runs (8 atoms): 24 s (4×4×4 k-mesh) and 54 s (48 k-points, spin-polarised) on 4 vCPUs (Intel Xeon).", "r²SCAN+rVV10 single point, 2 runs (8 atoms): 7 s (48 k-points, spin-polarised) and 19 s (180 k-points) on 16 vCPUs.", "r²SCAN+rVV10 relaxation, 3 runs (8 atoms): from 7 s (100 k-points, 2 steps) to 11 s (48 k-points, 9 steps) on 16 vCPUs (AMD EPYC), summing to 26 s.", "r²SCAN+rVV10 single point with band energies, 3 runs (8 atoms, 100 k-points): from 14 s (bands at 22 k-points) to 30 s (bands at 303 k-points) on 16 vCPUs (Intel Xeon), summing to 58 s.", "r²SCAN+rVV10+SOC single point with band energies (8 atoms, 4×4×4 k-mesh, bands at 15 k-points): 16 s on 16 vCPUs (AMD EPYC).", "Together these used 39 vCPU-minutes."]}}